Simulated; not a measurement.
{"formula": "B4C", "space_group": "R-3m", "property": "relaxed structure and ground state", "method": {"name": "HSEsol", "program": "dft", "in_general": "The crystal is relaxed with density functional theory in a plane-wave PAW code, using HSEsol, a hybrid of PBEsol with a quarter of exact exchange at short range, with spin. DFT starts from a learned potential's guess (PET-MAD or PET-OMat) where that lies near the starting structure, and from the starting structure too where the guess goes far. A few collinear magnetic orders are tried wherever a moment survives, and the relaxation keeps the starting symmetry unless such an order lowers it. All this is at 0 K, for perfectly ordered crystals, without zero-point energy, spin–orbit coupling, a Hubbard U or long-range dispersion forces. Here r²SCAN relaxes each crystal first and searches its magnetic orders. HSEsol then relaxes it again on a coarser k-mesh, and its energy is corrected to the usual mesh by the change that r²SCAN shows between the two. In HSE06, where we tested it, that leaves an error of about 2 meV per atom in an insulator, and up to 20 in a metal. Where both functionals give a crystal no moments and a gap of over 0.15 eV, and r²SCAN shows that the coarser mesh displaces its structure, that is corrected in the same way.", "caveats": ["HSEsol keeps HSE06's screening length, which HSE06's authors chose partly by its agreement with 13 solids' measured band gaps, and this crystal may have been among them.", "This is the ideal B₁₂(CCC) structure that was first published. Real boron carbide has mostly B₁₁C icosahedra and C–B–C chains, and a model of that is calculated apart."]}, "structure": {"cell": {"a": 5.599, "c": 12.01}, "sites": [["B", "18h", 0.1079, 0.8921, 0.3862], ["B", "18h", 0.1657, 0.8343, 0.1404], ["C", "3a", 0, 0, 0], ["C", "6c", 0, 0, 0.11]], "relaxed_in": "HSEsol", "starting_structure": "a calculated one from the Materials Project", "before_relaxation": {"space_group": "R-3m", "cell": {"a": 5.634, "c": 12.077}, "sites": [["B", "18h", 0.108, 0.892, 0.3861], ["B", "18h", 0.1659, 0.8341, 0.1405], ["C", "3a", 0, 0, 0], ["C", "6c", 0, 0, 0.1099]]}}, "values": {"volume_Å3_per_atom": 7.25, "density_g_per_cm3": 2.53, "formation_energy_eV_per_atom": -0.034, "band_gap_eV": 2.48, "least_direct_gap_eV": 2.5, "magnetic_order": "none"}, "notes_on_the_results": {"notes": ["Relaxed B₄C: space group R-3m, 15 atoms in the primitive cell, 7.25 Å³ per atom, 2.53 g/cm³", "Neighbours: B1 has 6 B at 1.71 to 1.81 Å. B2 has 1 C at 1.65 Å and 5 B (2 at 1.74, 2 at 1.77 and 1 at 1.78 Å). C1 has 2 C at 1.32 Å (180° apart). C2 has 1 C at 1.32 Å and 3 B at 1.65 Å.", "Formation energy: −0.034 eV per atom, from α-rhombohedral B (space group R-3m) and graphite (space group P6_3/mmc).", "Magnetism: no moments.", "r²SCAN had relaxed the crystal to 7.37 Å³ per atom.", "Band gap (HSEsol): 2.48 eV, indirect, from a point near k = (0.33, 0, 0.29) to the zone-boundary point k = (0.5, 0, 0.5). At their nearest, the two edges' k-points lie 0.24 Å⁻¹ apart. The least direct gap is 2.50 eV, at the zone-boundary point k = (0.5, 0, 0.5). On this structure r²SCAN's gap is 1.77 eV, from a point near k = (0.33, 0, 0.29) to a point near k = (0.54, 0, 0.17), and its least direct gap is 1.80 eV. Here k is in the reciprocal axes of the conventional cell."]}, "run_times": {"this_calculation": ["The learned potential PET-MAD, first guess at the structure, which DFT may not use (15 atoms): 11 s on 4 vCPUs (AMD EPYC).", "r²SCAN single point, 4 runs (15 atoms): from 1 s (50 k-points) to 9 s (7×7×7 k-mesh) on 4 vCPUs (Intel Xeon), summing to 20 s.", "r²SCAN relaxation (15 atoms, 80 k-points, 6 steps): 10 s on 4 vCPUs (Intel Xeon).", "HSEsol relaxation (15 atoms, 50 k-points, 4 steps): 23 s on 16 vCPUs (Intel Xeon).", "r²SCAN single point with band energies, 3 runs (15 atoms, 80 k-points): from 5 s (bands at 15 k-points) to 10 s (bands at 67 k-points) on 4 vCPUs (Intel Xeon), summing to 22 s.", "HSEsol single point with band energies (15 atoms, 80 k-points, bands at 5 k-points): 64 s on 16 vCPUs (Intel Xeon).", "Together these used 27 vCPU-minutes."]}}